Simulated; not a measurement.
{"formula": "SrBi2O4", "space_group": "I4_1", "property": "phonon spectrum", "method": {"name": "harmonic phonons by finite displacements in r²SCAN", "program": "The DFT code for the forces and phonopy 4.13 for the dynamical matrices, with our own scripts for the force constants, their interpolation and the sums", "known_error": "In our tests of r²SCAN on insulators without moments, the highest optical frequency at Γ, without any longitudinal shift, was typically 1.3% from the measured one (91 crystals) and the entropy at 298 K 1.2% (62), with nine in ten within about 6 and 4%, but one soft polar mode was 30% too low. Those tests had phonopy's usual interpolation, and not this one, which hasn't been tested against measurement. It's least sure for the softest sound waves, which it can make too stiff or too soft, and so for the displacements, above all in layers, chains or molecules."}, "notes": ["The force constants are from frozen waves at 4 distinct wavevectors, on a superlattice that is at least 13 Å across. 2 further waves were calculated apart, and the interpolation doesn't use them.", "The LO–TO splitting is from Born charges and ε∞ found by perturbation theory with r²SCAN.", "The optical frequencies at Γ are without the shift of the longitudinal modes.", "The sums over the modes are given whether or not the crystal survives to each temperature, and leave out anharmonicity and thermal expansion.", "An instability between the calculated wavevectors could be missed, as could a weak one to a uniform strain.", "The Debye temperature is that of a Debye spectrum with the same mean frequency, and can lie far from the usual one, which rests on the sound waves.", "Wavevectors q are in the reciprocal axes of the conventional cell.", "The vibrations are calculated without spin–orbit coupling, which can shift them with such heavy atoms.", "The remaining notes are on the crystal's structure and ground state.", "With spin–orbit coupling a gap in r²SCAN is usually too narrow, so it needn't be nearer the real one than the gap without."], "caution": "The crystal's structure or ground state is in some doubt; see the notes after the results.", "structure": {"cell": {"a": 6.901, "c": 11.013}, "sites": [["Sr", "4a", 0, 0, 0], ["Bi", "8b", 0.0454, 0.2527, 0.621], ["O", "8b", -0.0065, 0.295, 0.862], ["O", "8b", 0.142, 0.3278, 0.4376]], "relaxed_in": "r²SCAN", "starting_structure": "a calculated one from the Alexandria database"}, "values": {"has_imaginary_modes": false, "highest_frequency_cm-1": 572, "optical_frequencies_at_gamma_cm-1": [54, 54, 57, 71, 82, 82, 86, 98, 101, 101, 104, 131, 131, 144, 144, 155, 166, 172, 190, 203, 203, 216, 253, 296, 296, 360, 373, 373, 390, 422, 430, 430, 430, 457, 469, 503, 523, 523, 526], "highest_longitudinal_frequency_at_gamma_cm-1": 567, "frequencies_at_zone_boundary_cm-1": {"q = (1/2, 1/2, 0)": [26, 37, 55, 59, 62, 70, 74, 85, 88, 89, 90, 101, 106, 108, 111, 118, 137, 157, 162, 168, 181, 199, 204, 215, 216, 254, 309, 319, 370, 373, 378, 381, 421, 427, 440, 461, 470, 479, 485, 493, 560, 564], "q = (0, 0, 1)": [31, 34, 42, 44, 62, 69, 69, 85, 92, 92, 92, 94, 109, 117, 117, 134, 151, 151, 157, 176, 185, 195, 195, 234, 240, 240, 284, 302, 371, 375, 379, 379, 414, 428, 446, 446, 492, 492, 498, 530, 530, 548], "q = (1/2, 0, 1/2)": [33, 37, 49, 53, 58, 61, 74, 79, 84, 92, 98, 98, 116, 118, 123, 134, 141, 151, 164, 170, 184, 192, 197, 210, 237, 246, 304, 325, 357, 370, 394, 399, 411, 435, 443, 454, 464, 479, 493, 525, 525, 570]}, "dispersion_cm-1": {"(ζ, 0, 0)": {"ζ = 0": [0, 0, 0, 54, 55, 57, 71, 82, 84, 86, 99, 101, 104, 107, 131, 142, 144, 155, 164, 166, 172, 190, 203, 216, 226, 253, 296, 331, 360, 373, 390, 396, 422, 430, 430, 457, 464, 469, 503, 523, 526, 567], "ζ = 1/2*": [26, 38, 51, 55, 62, 66, 70, 75, 88, 91, 95, 99, 111, 120, 128, 130, 143, 152, 165, 176, 185, 200, 208, 211, 225, 249, 302, 323, 357, 363, 394, 398, 412, 432, 440, 456, 465, 480, 494, 518, 528, 571], "ζ = 1": [31, 34, 42, 44, 62, 69, 69, 85, 92, 92, 92, 94, 109, 117, 117, 134, 151, 151, 157, 176, 185, 195, 195, 234, 240, 240, 284, 302, 371, 375, 379, 379, 414, 428, 446, 446, 492, 492, 498, 530, 530, 548]}, "(ζ, ζ, 0)": {"ζ = 0": [0, 0, 0, 54, 55, 57, 71, 82, 84, 86, 99, 101, 104, 107, 131, 142, 144, 155, 164, 166, 172, 190, 203, 216, 226, 253, 296, 331, 360, 373, 390, 396, 422, 430, 430, 457, 464, 469, 503, 523, 526, 567], "ζ = 1/4*": [19, 26, 46, 56, 60, 67, 68, 77, 88, 90, 94, 99, 108, 113, 121, 134, 145, 150, 162, 172, 183, 193, 209, 211, 220, 251, 304, 329, 361, 371, 379, 400, 414, 431, 435, 459, 461, 478, 495, 506, 548, 566], "ζ = 1/2": [26, 37, 55, 59, 62, 70, 74, 85, 88, 89, 90, 101, 106, 108, 111, 118, 137, 157, 162, 168, 181, 199, 204, 215, 216, 254, 309, 319, 370, 373, 378, 381, 421, 427, 440, 461, 470, 479, 485, 493, 560, 564]}, "(0, 0, ζ)": {"ζ = 0": [0, 0, 0, 54, 54, 57, 72, 82, 82, 86, 99, 101, 101, 104, 131, 131, 144, 144, 159, 166, 174, 190, 203, 203, 253, 282, 296, 296, 373, 373, 390, 397, 430, 430, 430, 443, 469, 498, 523, 523, 526, 548], "ζ = 1/2": [15, 20, 48, 49, 53, 63, 75, 77, 81, 87, 95, 104, 105, 111, 125, 138, 153, 156, 157, 158, 177, 189, 189, 224, 242, 272, 285, 305, 371, 374, 380, 390, 420, 433, 442, 444, 475, 499, 504, 526, 541, 542], "ζ = 1": [31, 34, 42, 44, 62, 69, 69, 85, 92, 92, 92, 94, 109, 117, 117, 134, 151, 151, 157, 176, 185, 195, 195, 234, 240, 240, 284, 302, 371, 375, 379, 379, 414, 428, 446, 446, 492, 492, 498, 530, 530, 548]}}, "density_of_states": {"bin_width_cm-1": 40, "percent_of_modes": [4, 14, 15, 9, 10, 6, 3, 4, 2, 8, 7, 6, 6, 3, 2]}, "mean_frequency_cm-1": 241, "mean_frequency_by_element_cm-1": {"Sr": 112, "Bi": 110, "O": 339}, "debye_temperature_of_the_mean_frequency_K": 463, "widest_gap_cm-1": 25, "branch_groups": [{"branches": 28, "range_cm-1": [0, 331], "kinetic_energy_percent": {"Bi": 41, "O": 37, "Sr": 21}}, {"branches": 4, "range_cm-1": [356, 404], "kinetic_energy_percent": {"O": 98}}, {"branches": 10, "range_cm-1": [411, 572], "kinetic_energy_percent": {"O": 96}}], "zero_point_energy_meV_per_atom": 44.8, "vibrational_free_energy_meV_per_atom": {"50 K": 44, "100 K": 40, "200 K": 22, "298 K": -5, "600 K": -127, "1000 K": -348}, "vibrational_entropy_J_per_K_mol_atoms": {"50 K": 4.6, "100 K": 11.3, "200 K": 22.2, "298 K": 30.3, "600 K": 46.4, "1000 K": 58.8}, "isochoric_heat_capacity_J_per_K_mol_atoms": {"50 K": 7.0, "100 K": 12.6, "200 K": 18.8, "298 K": 21.6, "600 K": 24.0, "1000 K": 24.6}, "isochoric_specific_heat_at_298_K_J_per_g_K": 0.265, "mean_on_site_force_constant_N_per_m": {"Sr": 77, "Bi": 251, "O": 128}, "rms_displacement_along_one_axis_at_298_K_Å": {"Sr": 0.114, "Bi": 0.105, "O": 0.133}, "rms_displacement_along_one_axis_at_0_K_Å": {"Sr": 0.045, "Bi": 0.034, "O": 0.067}, "rms_displacement_by_axis_at_298_K_Å": {"Sr": {"c": 0.109, "perpendicular to c": 0.117}, "Bi": {"c": 0.111, "perpendicular to c": 0.101}, "O": {"c": 0.144, "perpendicular to c": 0.128}}}, "measured": ["Measured on SrBi2O4 (C2/m): heat capacity 155.6 J/(mol K) (298.15 K).", "Measured on SrBi2O4 (C2/m): standard entropy 206.1 J/(mol K) (298.15 K, low-temperature heat capacity)."], "ground_state": {"method": "r²SCAN", "program": "dft", "energy_above_hull_meV_per_atom": 113, "magnetic_order": "none"}, "notes_on_the_results": {"notes": ["For the interpolation, each force constant, apart from the dipoles' part, which is summed by Ewald's method, is shared among its pair's periodic images, with weights that fall as the seventh power of their distance, and the shares are then adjusted to meet Born and Huang's conditions of rotational invariance and zero stress. That leaves the modes at the superlattice's own wavevectors as they were calculated.", "Calculated apart, the lowest mode is 15 cm⁻¹ at q = (0, 0, 1/2), where the interpolation gives 18, and 16 cm⁻¹ at q = (1/5, 1/5, 0), where the interpolation gives 16.", "The zone's boundary is listed only where a wave doubles the cell. The softest mode there has 74% of its kinetic energy on Bi, 15% on O and 11% on Sr, and moves the atoms mostly along c. O moves furthest.", "The dispersion's lines are in the reciprocal axes of the conventional cell, and run from Γ up to the wave that doubles the primitive cell. A point with * is interpolated, which is least sure for the lowest branches, and can make a real mode imaginary, or an imaginary one real. At ζ = 0 the longitudinal modes have their shift for that direction.", "The remaining notes are on the crystal's structure and ground state.", "The crystal's relaxation moved far from the starting structure.", "The crystal lies 113 meV per atom above another structure of this formula, one from the Materials Project in space group C2/m.", "Without spin–orbit coupling, a wide gap in r²SCAN of an oxide of Bi is typically within about 10% of the measured edge of absorption."]}, "run_times": {"this_property": ["r²SCAN single point, 25 runs (14 atoms): from 11 s to 27 s (both of those: 4×4×4 k-mesh) on 4 vCPUs (AMD EPYC), summing to 9.0 min.", "r²SCAN single point, 106 runs: from 10 s (28 atoms, 32 k-points) to 82 s (70 atoms, 15 k-points) on 16 vCPUs, summing to 54 min.", "r²SCAN DFPT permittivity and Born charges with their ground state (14 atoms, 4×4×4 k-mesh, further k-points of its own for the field's response): 18 s on 16 vCPUs (AMD EPYC).", "phonopy, phonon spectrum and thermal properties from given force constants (14 atoms): 6 s on 4 vCPUs (AMD EPYC).", "phonopy, phonon spectrum and thermal properties from given force constants (14 atoms): 42 s on 1 vCPU (Intel Xeon).", "phonopy, phonon density of states from given force constants (14 atoms): 18 s on 1 vCPU (Intel Xeon).", "phonopy, phonon dispersion from given force constants (14 atoms): 1 s on 1 vCPU (Intel Xeon).", "Together these used 15 vCPU-hours."]}}